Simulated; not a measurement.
{"property": "binding of a point defect to a dislocation", "host": "BN", "host_structure": "zinc-blende", "dislocation": "perfect screw dislocation", "burgers_vector": "1/2⟨110⟩, 2.55 Å long", "line": "⟨110⟩", "form": "another bonding, which relaxed from the start 'shuffle set, in the middle of a six-membered ring' (rings as seen along the line)", "defect": "Co in place of B", "series": ["Substitutes for B, and its vacancy, at the perfect screw dislocation (glide set) in c-BN, by defect", "Co in place of B at the dislocations of c-BN, by dislocation"], "definition": "The defect's energy in the perfect crystal less that at its best place found at the core, each over the same cell without it, so that a positive value means attraction. The defect is defined by the atoms added and removed, and may take any shape. The main value has the Fermi level at the middle of each method's own gap, and on each side the charge that HSE06 makes stable there, among those found. The cores' own bands keep their filling.", "cell": "A periodic cell of 576 atoms, 10.2 Å long along the line, has two straight dislocations of opposite sign. Each lies 13 Å from the nearest other, and the cell was strained to cancel its mean stress, except along the line. They were begun undissociated, and the cell is too small for widely split partials. One dislocation takes the defect.", "method": "Plane-wave PAW DFT in our DFT code, at 0 K, with no vibrations or spin–orbit coupling. Every run has a cutoff of 330 eV (the middle of its fade, and below the program's default for many elements) and Gaussian smearing of 0.01 eV. r²SCAN relaxed the structures, at its own lattice. The values in HSE06 and a dielectric-dependent r²SCAN hybrid (22.4% exact exchange, which is 1/ε∞ in r²SCAN) are single points on those. Each supercell's energy follows our DFT code's search for lower electronic states, magnetic ones included. The reference is a perfect supercell of 576 atoms with the same length along the line. Forces are under 0.02 eV/Å, at the k-point (¼, ¼, ¼). Charged cells have Kumagai and Oba's correction, with r²SCAN's static permittivity (a mean of 6.9), and the two cells are aligned by the potential at the atoms farthest from the cores. A charge counts only where our own test finds its carriers bound to the defect, and not spread through the cell or along a core. A carrier that only a hybrid's own relaxation would trap is missed.", "search": "At the core the learned potential PET-OMat made 53 relaxations, from unlike sites and from random leaps. At each charge of the main search another learned potential relaxed 31 starts. DFT relaxed 7 structures: the lowest of those and some sites picked for their strain or bonding, and at other charges its own lowest. The perfect crystal was searched likewise, with 5 in DFT.", "known_errors": "This kind of calculation missed its small check against measurements. In Si, r²SCAN binds neutral O 44% and neutral B 90% more strongly than measured, and neutral Au 53% more weakly, though measurements average over sites. A weaker check of sites, mostly against images of nitride alloys, passed with 9 of 10: in eight cases in GaN, AlN and diamond (four from one experiment) r²SCAN puts the solute on the observed side of the core, as its size alone would, and in GaN it picks the dislocation that gathers more Al, but not the one that gathers more Mg. Binding energies in other hosts, and the charge levels, are unchecked. In 15 repeats, a cell with 1.8 times the atoms changed r²SCAN's binding by 0.025 eV (3%) on average, and by up to 0.08 eV (20%) for a charged dopant in GaAs. In 5, a longer line changed it by 0.016 eV (1%) on average. In 29 random cases, two searches from different seeds, one twice as wide and neither with exchanges of atoms, gave main values within 0.05 eV in 25. For a vacancy and an interstitial in SiC they differed by 0.6 and 0.7 eV (19 and 66%). In 6 cases the energy at some charge differed by over 0.1 eV, so the other charges and the levels are less sure. On 67 bindings in 14 semiconductors, r²SCAN in VASP differed by 0.024 eV (2%) on average, and at most by 0.18 eV (43%), for Cu in InP. That leaves out five in which VASP ended in another spin state, and those in which it gave no value. In 58 tests of r²SCAN, PBEsol and RPBE on small cells, these settings gave forces within 0.5% of those at 600 eV with the default cores.", "charge": {"at_the_core": -1, "in_the_perfect_crystal": -1}, "binding_energy_eV": {"r²SCAN": 1.4, "HSE06": 1.44, "dielectric-dependent r²SCAN hybrid": 1.47}, "agreement": "All find attraction. They span 0.07 eV, or 5% of their mean size.", "by_charge": {"+2": {"r²SCAN at the core": "not calculated", "r²SCAN in the perfect crystal": "4 N at 1.73 Å, 0.0 μB"}, "+1": {"r²SCAN at the core": "not calculated", "r²SCAN in the perfect crystal": "4 N at 1.75–1.76 Å, 1.0 μB"}, "0": {"r²SCAN at the core": "4 N at 1.78–1.89 Å, 0.0 μB", "r²SCAN in the perfect crystal": "4 N at 1.77–1.78 Å, 2.0 μB", "binding_eV": {"r²SCAN": 2.25, "HSE06": 2.16}}, "−1": {"r²SCAN at the core": "4 N at 1.80–1.88 Å, 3.0 μB", "r²SCAN in the perfect crystal": "4 N at 1.81 Å, 3.0 μB", "binding_eV": {"r²SCAN": 1.4, "HSE06": 1.44}}, "−2": {"r²SCAN at the core": "not calculated", "r²SCAN in the perfect crystal": "4 N at 1.80–1.84 Å, 2.0 μB, and metastable, as freeing carriers to a band gains 0.20 eV"}}, "charge_levels": {"about": "Transitions between the charges that count, in eV above the perfect crystal's valence edge, so with no shallow, hydrogen-like ones. HSE06 has only the charges that r²SCAN makes stable, or nearly so, in or near its gap, at the core or in the crystal. The core's are given only within the window in which the clean core stays neutral, as judged by the clean array's bands and by opening or forming a bond to trap two carriers, with like trials of one.", "r²SCAN": {"crystal's_gap": 5.0, "in_the_perfect_crystal": {"+1/0": 0.92, "0/−1": 1.97}, "window": [1.66, 3.68], "at_the_core": {"0/−1": 2.82}, "binding_eV_with_the_Fermi_level_at_the_window's_ends": [2.25, 1.4]}, "HSE06": {"crystal's_gap": 5.79, "in_the_perfect_crystal": {"+1/0": 0.99, "0/−1": 2.15}, "window": [1.71, 4.51], "at_the_core": {"0/−1": 2.87}, "binding_eV_with_the_Fermi_level_at_the_window's_ends": [2.16, 1.44]}}, "by_place": {"about": "r²SCAN's binding at each unlike place that it relaxed, with the charge 0 there and in the perfect crystal.", "columns": ["x from the core's middle (Å)", "y", "the clean site's volume (% over the crystal's)", "nearest atoms", "binding (eV)"], "rows": [[0.9, 2.1, 4.6, "4 N at 1.78–1.89 Å, with 0 μB, for 2 in the crystal", 2.25], [1.8, 0.2, 1.1, "4 N at 1.74–1.85 Å", 1.72], [-0.6, 0.0, 11.2, "5 N + 1 B at 1.66–2.03 Å", 1.54], [-2.6, 0.3, -1.1, "4 N at 1.80–1.85 Å", 1.38], [1.5, 0.0, 1.1, "5 N + 1 B at 1.79–2.18 Å, with 0 μB, for 2 in the crystal", 0.95], [6.4, -6.0, 0.3, "4 N at 1.77–1.79 Å", 0.16, "between the dislocations"]]}, "structures_in_r²SCAN": {"about": "Of the main states. Atoms are given in Å from the guest, with z along the line, and at the core y normal to {111}. The crystal's nearest neighbours are 1.56 Å apart. A Löwdin charge depends on its basis, and suits only a comparison of the two places.", "clean_core": {"period_ang": 2.55, "in_5.11_ang_of_line": {"rings_of_3_4_5_or_7_atoms": {}, "atoms_without_their_four_usual_neighbours": {"B bonded to 3 N": 2, "N bonded to 3 B": 2}}, "shortest_and_longest_bonds_ang": {"B–N": [1.35, 1.72]}, "least_and_greatest_bond_angle_deg": [99, 122]}, "at_the_core": {"ang_from_the_core's_middle": 2.5, "clean_site's_Voronoi_volume_percent_over_the_crystal's": 4.6, "clean_site's_neighbours": {"N": 4}, "electron's_potential_energy_at_the_clean_site_over_the_far_atoms'_eV": -0.28, "nearest_atoms": "4 N at 1.80–1.88 Å", "ang_off_its_site": 0.24, "host_atoms_that_moved_over_0.3_bonds": 0, "Lowdin_charge_e": 1.18, "moment_added_to_the_cell_muB": 3.0, "guest's_Hirshfeld_moment_muB": 2.26, "charge_correction_eV": 0.16, "atoms": ["Co 0.00 0.00 0.00", "N 0.87 -0.53 1.48", "N 0.98 -0.59 -1.46", "N 0.01 1.85 0.29", "N -1.71 -0.45 0.63", "B -2.28 0.15 -0.63", "B 0.10 0.05 -2.40", "B 0.88 -2.05 1.03", "B -0.74 2.23 -0.90", "N -1.47 -0.41 -2.02", "B 2.27 0.05 1.31", "B -1.63 -1.89 0.82", "B 1.49 2.19 0.17", "B 2.33 0.03 -1.33", "B 0.06 0.06 2.75", "N -0.49 -2.63 0.76", "B 0.95 -2.10 -1.62"]}, "in_the_perfect_crystal": {"nearest_atoms": "4 N at 1.81 Å", "ang_off_its_site": 0.0, "host_atoms_that_moved_over_0.3_bonds": 0, "Lowdin_charge_e": 1.14, "moment_added_to_the_cell_muB": 3.0, "guest's_Hirshfeld_moment_muB": 2.21, "charge_correction_eV": 0.16, "atoms": ["Co 0.00 0.00 0.00", "N 0.86 -0.61 1.47", "N 0.86 -0.61 -1.47", "N -1.71 -0.61 0.00", "N 0.00 1.81 0.00", "B 0.03 -0.02 2.58", "B 0.03 -0.02 -2.58", "B -2.25 -0.02 1.27", "B -2.25 -0.02 -1.27", "B -0.73 2.13 1.27", "B -0.73 2.13 -1.27", "B -1.52 -2.10 0.00", "B 1.47 2.13 0.00", "B 0.77 -2.10 1.31", "B 2.23 -0.02 1.31", "B 0.77 -2.10 -1.31", "B 2.23 -0.02 -1.31"]}}, "run_times": ["r²SCAN relaxation of the host alone in the dipole's cell, with a search for lower electronic states, in our DFT code (576 atoms): 15 s on one H100.", "a search of a defect's sites and shapes, with the learned potential PET-OMat, 2 runs (576 atoms): 356 to 680 s each on 16 vCPUs (AMD EPYC 9755).", "r²SCAN relaxation of the defect in the dipole's cell, with a search for lower electronic states, in our DFT code, 7 runs (576 atoms): 26 to 85 s each on one H100.", "relaxations with a learned potential, and not DFT, 9 runs (576 atoms): 6 to 14 s each on one shared H100.", "HSE06 single point of the defect in the dipole's cell, with a search for lower electronic states, in our DFT code, 2 runs (576 atoms): 45 to 55 s each on one H100.", "HSE06 single point of the host alone in the dipole's cell, with a search for lower electronic states, in our DFT code (576 atoms): 22 s on one H100.", "r²SCAN relaxation of carriers that the clean core traps, in the dipole's cell, with a search for lower electronic states, in our DFT code, 8 runs (576 atoms): 23 to 86 s each on one H100.", "r²SCAN relaxation of the host after the guest has left, in the dipole's cell, with a search for lower electronic states, in our DFT code (576 atoms): 23 s on one H100.", "HSE06 single point of carriers that the clean core traps, in the dipole's cell, with a search for lower electronic states, in our DFT code (576 atoms): 24 s on one H100.", "dielectric-dependent r²SCAN hybrid single point of the defect in the dipole's cell, with a search for lower electronic states, in our DFT code (576 atoms): 69 s on one H100.", "dielectric-dependent r²SCAN hybrid single point of the host alone in the dipole's cell, with a search for lower electronic states, in our DFT code (576 atoms): 36 s on one H100.", "r²SCAN relaxation of the host alone in the perfect supercell, with a search for lower electronic states, in our DFT code (576 atoms): 13 s on one H100.", "r²SCAN relaxation of the defect in the perfect supercell, with a search for lower electronic states, in our DFT code, 5 runs (576 atoms): 21 to 58 s each on one H100.", "HSE06 single point of the defect in the perfect supercell, with a search for lower electronic states, in our DFT code, 5 runs (576 atoms): 26 to 75 s each on one H100.", "HSE06 single point of the host alone in the perfect supercell, with a search for lower electronic states, in our DFT code (576 atoms): 31 s on one H100.", "dielectric-dependent r²SCAN hybrid single point of the defect in the perfect supercell, with a search for lower electronic states, in our DFT code (576 atoms): 36 s on one H100.", "dielectric-dependent r²SCAN hybrid single point of the host alone in the perfect supercell, with a search for lower electronic states, in our DFT code (576 atoms): 41 s on one H100."]}